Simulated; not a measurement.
{"formula": "Zr5Fe4Cu", "space_group": "P4/mmm", "property": "Bader charges", "method": {"name": "r²SCAN, with Bader's analysis of the density", "program": "our DFT code", "known_error": "In our tests on over 100 crystals, our DFT code's and VASP's mean charges of an element differed by 0.01 e in the median, and by about 0.3 e at most, in perchlorates, where our DFT code's match a calculation with all the electrons."}, "notes": ["A Bader charge is not an oxidation state: in a salt it's usually smaller, and in an alloy it also counts how the atoms share the space.", "Our own script averages the atoms' charges, and gives any maximum of the density on a bond between two like atoms of a non-metal or metalloid to those atoms.", "Electrons between the atoms, as in an electride, count as an atom's unless the density has a maximum there.", "The remaining notes are on the crystal's structure and ground state.", "r²SCAN puts the magnetic metals Cr, Fe and Co too low in energy beside many of their compounds, so one that has been made can seem unstable, most of all where that element is among its competing phases.", "r²SCAN can give a metal moments that are too large, or that the real one lacks, and can choose the wrong order."], "values": {"mean_charges_e": {"Zr": 1.23, "Fe": -1.24, "Cu": -1.2}, "mean_basin_volumes_Å3": {"Zr": 15.0, "Fe": 18.5, "Cu": 18.9}}, "structure": {"cell": {"a": 3.223, "c": 16.144}, "sites": [["Zr", "1a", 0, 0, 0], ["Zr", "2g", 0, 0, 0.1989], ["Zr", "2g", 0, 0, 0.3947], ["Fe", "2h", 0.5, 0.5, 0.0991], ["Fe", "2h", 0.5, 0.5, 0.3006], ["Cu", "1d", 0.5, 0.5, 0.5]], "relaxed_in": "r²SCAN", "starting_structure": "a calculated one from the Alexandria database"}, "ground_state": {"method": "r²SCAN", "program": "our DFT code", "energy_above_hull_meV_per_atom": 105, "magnetic_order": "antiferromagnetic"}, "run_times": {"this_property": ["Our DFT code, r²SCAN single point with Bader charges (20 atoms, 256 k-points, spin-polarised): 46 s on 16 vCPUs (AMD EPYC)."]}}